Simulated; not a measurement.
{"formula": "NaNbO2F2", "space_group": "P2_1/c", "property": "effective masses", "method": {"name": "r²SCAN without spin–orbit coupling or phonons, as the bare bands' conductivity masses, averaged over each edge's carriers at 300 K", "program": "The DFT code and BoltzTraP2 26.3.1", "known_error": "We have no test on bands as narrow as its holes', whose masses depend strongly on the functional, and whose real carriers often hop as small polarons, while in our tests the electrons' masses of 12 semiconductors were 8% off HSE06's."}, "notes": ["A carrier's mass is the harmonic mean over directions.", "The distance to the next band is the least at one k-point, among the states within 0.1 eV of the edge.", "Values are capped at 50 mₑ. A heavier mass is only rough, and the interpolation's noise can make it far too light.", "Coordinates of k are in the reciprocal axes of the conventional cell.", "The remaining notes are on the crystal's structure and ground state.", "In a wide-gap oxide of Ti, V, Nb, Ta, Mo or W, the gap in r²SCAN is typically 0 to 15% below the measured edge of absorption, by our tests."], "values": {"electron_mass_mₑ": 2.7, "electron_masses_by_direction_mₑ": {"along b": 0.93, "at 4° from c": "over 50", "at 4° from the normal to the bc plane": "over 50"}, "electron_density_of_states_mass_mₑ": 8.4, "effective_density_of_conduction_states_at_300_K_per_cm3": 6.2e+20, "conduction_bottom_at": "zone-boundary point k = (0.5, 0, 0)", "distance_to_the_next_conduction_band_eV": 0.0, "hole_mass_mₑ": 7.0, "hole_masses_by_direction_mₑ": {"along c": 4.3, "along b": 5.2, "normal to the bc plane": "over 50"}, "hole_density_of_states_mass_mₑ": 14, "effective_density_of_valence_states_at_300_K_per_cm3": 1.4e+21, "valence_top_at": "zone-boundary point k = (0.5, 0.5, 0)", "distance_to_the_next_valence_band_eV": 0.0}, "structure": {"cell": {"a": 7.939, "b": 5.383, "c": 7.599, "beta": 101.64}, "sites": [["Na", "4e", 0.1444, 0.2239, 0.3748], ["Nb", "4e", 0.3447, 0.7309, 0.1789], ["O", "4e", 0.3224, 0.648, 0.9435], ["O", "4e", 0.4549, 0.0671, 0.7906], ["F", "4e", 0.1198, 0.5576, 0.1886], ["F", "4e", 0.1903, 0.0267, 0.1176]], "relaxed_in": "r²SCAN", "starting_structure": "a calculated one from the Materials Project"}, "ground_state": {"method": "r²SCAN", "program": "dft", "energy_above_hull_meV_per_atom": 0, "magnetic_order": "none"}, "notes_on_the_results": {"notes": ["Electrons, whose edge lies at the zone-boundary point k = (0.5, 0, 0): 0.93 mₑ along b, 50 at 4° from c and 160 at 4° from the normal to the bc plane, with a harmonic mean of 2.74. Their density-of-states mass, with all bands and valleys, is 8.45 mₑ. At the edge's own wavevector, the next band lies 0.04 eV higher. Among the states within 0.1 eV of the edge, that vertical distance falls to zero.", "Holes, whose edge lies at the zone-boundary point k = (0.5, 0.5, 0): 4.27 mₑ along c, 5.24 along b and 440 normal to the bc plane, with a harmonic mean of 7.02. Their density-of-states mass, with all bands and valleys, is 14.3 mₑ. Two bands meet at the edge."]}, "run_times": {"this_property": ["r²SCAN single point with band energies, 5 runs (24 atoms, 32 k-points): from 12 s (bands at 55 k-points) to 24 s (bands at 320 k-points) on 16 vCPUs (AMD EPYC), summing to 95 s.", "r²SCAN single point with band energies (24 atoms, 32 k-points, bands at 1 k-point): 12 s on 4 vCPUs (AMD EPYC).", "BoltzTraP2, band interpolation and Boltzmann transport (24 atoms, 9 bands, 580 irreducible k-points): 7 s on 4 vCPUs (Intel Xeon).", "Together these used 27 vCPU-minutes."]}}